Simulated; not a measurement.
{"formula": "C22H14Cl2F4N6O2Zn", "space_group": "C2", "property": "band gap", "method": {"name": "HSE06, without phonons or spin–orbit coupling, but for the values that name the coupling", "program": "dft", "known_error": ""}, "notes": ["HSE06's band edges were sought on its k-mesh, at points where the ground state's bands lie at or near their edges, and where its own levels pointed to a narrower gap. So a place that symmetry doesn't fix is usually taken from those bands, and is only rough.", "Coordinates of k are in the reciprocal axes of the conventional cell."], "structure": {"cell": {"a": 12.998, "b": 5.212, "c": 16.383, "beta": 99.52}, "sites": [["Zn", "2a", 0, -0.0378, 0], ["C", "4c", 0.087, 0.5049, 0.1957], ["C", "4c", 0.0914, 0.3112, 0.1384], ["C", "4c", 0.088, 0.2992, 0.8867], ["C", "4c", 0.0906, 0.4983, 0.8305], ["C", "4c", 0.1092, 0.6726, 0.6012], ["C", "4c", 0.1564, 0.8674, 0.5635], ["C", "4c", 0.1635, 0.4809, 0.6484], ["C", "4c", 0.1848, 0.6262, 0.2408], ["C", "4c", 0.18, 0.1834, 0.3786], ["C", "4c", 0.2276, 0.9884, 0.3395], ["C", "4c", 0.2351, 0.3702, 0.4265], ["O", "4c", 0.228, 0.0571, 0.7684], ["N", "4c", -0.0028, 0.2097, 0.9023], ["N", "4c", 0.0039, 0.5995, 0.7896], ["N", "4c", 0.1618, 0.8197, 0.2908], ["H", "4c", 0.0839, 0.8424, 0.2901], ["H", "4c", 0.1096, 1.0117, 0.5272], ["H", "4c", 0.1232, 0.3316, 0.6761], ["H", "4c", 0.1644, 0.2406, 0.1235], ["H", "4c", 0.1587, 0.2138, 0.9198], ["H", "4c", 0.164, 0.5785, 0.8194], ["H", "4c", 0.1936, 0.5168, 0.4547], ["Cl", "4c", 0.1523, 0.7705, 0.0189], ["F", "4c", 0.004, 0.6685, 0.5911], ["F", "4c", 0.0743, 0.1846, 0.3673]], "relaxed_in": "r²SCAN+rVV10", "starting_structure": "a measured one from the Crystallography Open Database"}, "values": {"band_gap_eV": 3.3, "gap_type": "indirect", "valence_top_at": "near k = (0.03, 0.37, −0.11)", "conduction_bottom_at": "Γ", "least_direct_gap_eV": 3.33, "least_direct_gap_at": "near k = (0.31, 0.37, −0.22)", "band_gap_with_spin_orbit_eV": 3.29}, "ground_state": {"method": "r²SCAN+rVV10", "program": "dft", "energy_above_hull_meV_per_atom": 293, "band_gap_eV": 2.48, "magnetic_order": "none"}, "notes_on_the_results": {"notes": ["The gap with spin–orbit coupling is HSE06's, less the 0.01 eV that the coupling takes from the gap in r²SCAN on this structure.", "The remaining notes are on the crystal's structure and ground state.", "Its volume ends 9% smaller than in the measured structure from which it began. The calculation leaves out thermal and zero-point expansion."]}, "run_times": {"this_property": ["HSE06 single point with band energies (51 atoms, 25 k-points, bands at 7 k-points): 28 s on 32 vCPUs (AMD EPYC).", "r²SCAN single point, 2 runs (51 atoms): 8 s (25 k-points) and 21 s (80 k-points) on 16 vCPUs (AMD EPYC).", "r²SCAN single point with band energies, 2 runs (51 atoms, 25 k-points): 21 s (bands at 37 k-points) and 27 s (bands at 64 k-points) on 16 vCPUs (AMD EPYC).", "r²SCAN+SOC single point with band energies (51 atoms, 25 k-points, with a search for the band edges over many further k-points): 1.7 min on 16 vCPUs (AMD EPYC).", "Together these used 63 vCPU-minutes.", "Of these, the runs added for a study of the band edges with spin–orbit coupling (methods run: r²SCAN, r²SCAN+SOC) used 48 vCPU-minutes.", "A calculation may also rest on runs that weren't added for it."]}}